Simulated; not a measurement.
{"material": "amorphous Hf₀.₆Si₀.₄O₂ on GaSb", "family": "amorphous insulators on silicon, germanium and other cubic channels", "design": {"channel": "GaSb", "host": "Hf", "guest": "Si", "share": 0.4, "nitrogen": 0}, "what": "one periodic stack of amorphous Hf₀.₆Si₀.₄O₂ and GaSb(001), with two interfaces", "formula": "Ga48Hf32O118Sb40Si21", "method": "A stack is periodic, with two abrupt interfaces on GaSb(001), and has no native oxide, interlayer, hydrogen or fixed charge. Both of the channel's faces end in Ga. The insulator has just enough extra anions to take the electrons of the faces' cut bonds. The insulator was melted and quenched between the faces by the learned potential PET-MAD, with every mass set to 25 u, under restraints that keep the channel whole, its back bonds free of anions, the anions apart and the film unpolarised. Then r²SCAN relaxed it for up to about eight steps at one k-point, with the channel's inner planes held, and lined up the two sides by the potentials at their atoms. The insulator's edges are medians over 6 cells of the glass alone, which PET-MAD quenched and r²SCAN relaxed. They are from PBE0 with 1/ε∞ of exact exchange, in one snapshot of PET-MAD's zero-point and 300 K vibrations. The channel's edges are HSE06's at r²SCAN's lattice, with the valence edge raised as spin–orbit coupling raises r²SCAN's. The code is our DFT code, but for the channel's lattice and spin–orbit shift and the glass's ε∞, which are VASP's.", "check_against_measurements": {"summary": "This method failed its check, against internal photoemission from one group on 12 channels and photoemission from seven groups on silicon. Between channels, a change in the insulator's conduction edge over the channel's valence edge was 0.68 eV off (root mean square), where 0.5 was allowed and predicting no change gives 0.70. A change of insulator was 0.69 eV off for electrons, against 0.64, and 0.87 for holes, against 0.92. Without silica, both were about twice as far off as predicting no change. Against internal photoemission, the conduction edges of insulators other than silica lay 0.5 eV too low on silicon, on average, and 0.5 eV too high on germanium. Barriers for holes were 0.7 eV too high on average, and Al₂O₃'s and HfO₂'s on silicon 0.9 to 2.3 eV too high. Nine of the alloy channels weren't compared, SiGe among them. The channel's gap, which the barrier for electrons subtracts, is unchecked, as are the density, the permittivity and the bonds.", "properties": {}}, "caveats": ["The potential feels no long-range field, and it sets where the ions near the interface end up, and so the interface's dipole. Melting eight pairs again in r²SCAN moved their mean barriers by up to 0.7 eV, and the standard errors leave that out.", "A stack has a gap if r²SCAN gives it over 0.3 eV at its one k-point. The others are averaged in, and the mean is unsound if they are the majority.", "By our own rule, a cell is partly crystallised if its cations' strongest Bragg peak is over half a perfect crystal's. Glassy ones have 0.15 to 0.4 of it, and some lie between.", "The hybrid's gaps of these glasses can miss those of real films by about 2 eV either way. Silica's is 9.9 eV against a measured 8.9 (Afanas'ev and Stesmans, 2000)."], "this_stack": {"electron_barrier_ev": 3.42, "hole_barrier_ev": 3.433, "r2scan_gap_at_one_k_point_ev": 0.963}, "mean_of_all_stacks": {"electron_barrier_ev": 2.947, "hole_barrier_ev": 3.909, "percent_with_a_gap": 100.0}, "partly_crystallised": false, "strongest_bragg_peak_of_the_cations": 0.18, "mean_atom_of_the_channel_faces": {"bonds_to_insulator_anions": 1.938, "bonds_to_insulator_cations": 0.0, "bonds_along_the_face": 0.0, "share_with_under_four_bonds": 0.125}, "largest_force_left_ev_angstrom": 0.569, "quench_ps": 13.8, "structure_from_learned_potential": {"lattice_angstrom": [[12.272, 0.0, 0.0], [0.0, 12.272, 0.0], [0.0, 0.0, 33.169]], "sites_fractional": [["Ga", 0.9997, 0.9622, 0.4699], ["Ga", 0.2611, 0.2205, 0.4616], ["Ga", 0.013, 0.5329, 0.4637], ["Ga", 0.2919, 0.7144, 0.4713], ["Ga", 0.5502, 0.0434, 0.4582], ["Ga", 0.7868, 0.1887, 0.4836], ["Ga", 0.4688, 0.4169, 0.4503], ["Ga", 0.784, 0.7839, 0.4634], ["Sb", 0.1276, 0.3734, 0.4236], ["Sb", 0.3852, 0.1185, 0.4097], ["Sb", 0.1385, 0.8485, 0.4236], ["Sb", 0.3861, 0.6012, 0.4155], ["Sb", 0.6459, 0.3393, 0.4181], ["Sb", 0.8983, 0.1167, 0.4209], ["Sb", 0.6291, 0.8744, 0.4174], ["Sb", 0.8732, 0.6318, 0.4158], ["Ga", 0.0024, 0.2551, 0.3726], ["Ga", 0.2445, 0.9887, 0.3723], ["Ga", 0.0057, 0.7526, 0.3707], ["Ga", 0.2443, 0.4948, 0.3708], ["Ga", 0.5032, 0.2551, 0.3676], ["Ga", 0.7554, 0.003, 0.3726], ["Ga", 0.5025, 0.7478, 0.3711], ["Ga", 0.7414, 0.4938, 0.3722], ["Sb", 0.125, 0.125, 0.3237], ["Sb", 0.375, 0.375, 0.3237], ["Sb", 0.125, 0.625, 0.3237], ["Sb", 0.375, 0.875, 0.3237], ["Sb", 0.625, 0.125, 0.3237], ["Sb", 0.875, 0.375, 0.3237], ["Sb", 0.625, 0.625, 0.3237], ["Sb", 0.875, 0.875, 0.3237], ["Ga", 0.0, 0.0, 0.2775], ["Ga", 0.25, 0.25, 0.2775], ["Ga", 0.0, 0.5, 0.2775], ["Ga", 0.25, 0.75, 0.2775], ["Ga", 0.5, 0.0, 0.2775], ["Ga", 0.75, 0.25, 0.2775], ["Ga", 0.5, 0.5, 0.2775], ["Ga", 0.75, 0.75, 0.2775], ["Sb", 0.125, 0.375, 0.2312], ["Sb", 0.375, 0.125, 0.2312], ["Sb", 0.125, 0.875, 0.2312], ["Sb", 0.375, 0.625, 0.2312], ["Sb", 0.625, 0.375, 0.2312], ["Sb", 0.875, 0.125, 0.2312], ["Sb", 0.625, 0.875, 0.2312], ["Sb", 0.875, 0.625, 0.2312], ["Ga", 0.0, 0.25, 0.185], ["Ga", 0.25, 0.0, 0.185], ["Ga", 0.0, 0.75, 0.185], ["Ga", 0.25, 0.5, 0.185], ["Ga", 0.5, 0.25, 0.185], ["Ga", 0.75, 0.0, 0.185], ["Ga", 0.5, 0.75, 0.185], ["Ga", 0.75, 0.5, 0.185], ["Sb", 0.125, 0.125, 0.1387], ["Sb", 0.375, 0.375, 0.1387], ["Sb", 0.125, 0.625, 0.1387], ["Sb", 0.375, 0.875, 0.1387], ["Sb", 0.625, 0.125, 0.1387], ["Sb", 0.875, 0.375, 0.1387], ["Sb", 0.625, 0.625, 0.1387], ["Sb", 0.875, 0.875, 0.1387], ["Ga", 0.9913, 0.0105, 0.093], ["Ga", 0.2548, 0.2434, 0.0938], ["Ga", 0.9902, 0.5086, 0.0912], ["Ga", 0.2496, 0.7476, 0.0946], ["Ga", 0.5037, 0.0006, 0.0909], ["Ga", 0.7461, 0.2563, 0.0885], ["Ga", 0.5027, 0.4963, 0.0948], ["Ga", 0.7506, 0.7531, 0.0922], ["Sb", 0.1283, 0.3759, 0.0523], ["Sb", 0.3789, 0.1265, 0.0448], ["Sb", 0.1202, 0.8754, 0.054], ["Sb", 0.3779, 0.6215, 0.0515], ["Sb", 0.6155, 0.3903, 0.041], ["Sb", 0.8828, 0.14, 0.0411], ["Sb", 0.6393, 0.8846, 0.0439], ["Sb", 0.8672, 0.6377, 0.041], ["Ga", 0.0497, 0.2406, 0.9988], ["Ga", 0.2295, 0.0082, 0.0091], ["Ga", 0.9932, 0.7839, 0.0001], ["Ga", 0.2745, 0.4751, 0.0084], ["Ga", 0.4724, 0.2746, 0.9966], ["Ga", 0.7986, 0.9835, 0.9963], ["Ga", 0.4981, 0.7543, 0.0092], ["Ga", 0.6922, 0.5625, 0.997], ["Hf", 0.43, 0.9159, 0.5296], ["O", 0.9133, 0.8939, 0.9746], ["O", 0.6621, 0.4839, 0.5456], ["O", 0.3018, 0.7498, 0.7246], ["O", 0.5081, 0.235, 0.7787], ["O", 0.1051, 0.2967, 0.8067], ["Hf", 0.5252, 0.6691, 0.9147], ["O", 0.515, 0.193, 0.8748], ["Hf", 0.9218, 0.281, 0.6722], ["O", 0.3082, 0.9631, 0.6413], ["O", 0.6522, 0.8576, 0.6468], ["O", 0.288, 0.6661, 0.8205], ["O", 0.4601, 0.0325, 0.9238], ["O", 0.7263, 0.2139, 0.8892], ["O", 0.2628, 0.7752, 0.6365], ["O", 0.9669, 0.1058, 0.9199], ["O", 0.7356, 0.1668, 0.7367], ["O", 0.5463, 0.2618, 0.6819], ["O", 0.8351, 0.3552, 0.7232], ["O", 0.4168, 0.9772, 0.853], ["O", 0.0308, 0.5469, 0.5922], ["O", 0.9468, 0.3048, 0.8563], ["O", 0.455, 0.6106, 0.5584], ["Si", 0.9766, 0.3249, 0.8092], ["Si", 0.6543, 0.3537, 0.5399], ["Si", 0.4964, 0.9395, 0.8892], ["O", 0.2715, 0.1878, 0.9223], ["Hf", 0.8645, 0.0463, 0.7279], ["O", 0.0715, 0.3931, 0.7253], ["Si", 0.4337, 0.3479, 0.7805], ["Si", 0.7906, 0.2722, 0.7579], ["Hf", 0.946, 0.4939, 0.734], ["O", 0.4431, 0.8125, 0.6699], ["O", 0.8649, 0.8061, 0.6581], ["Si", 0.002, 0.6393, 0.5574], ["O", 0.1746, 0.881, 0.8193], ["O", 0.5306, 0.3366, 0.5232], ["Si", 0.3722, 0.8483, 0.631], ["O", 0.4918, 0.0673, 0.6129], ["O", 0.3425, 0.4349, 0.5467], ["O", 0.0514, 0.9545, 0.6553], ["O", 0.0771, 0.9809, 0.5165], ["O", 0.4678, 0.5572, 0.8724], ["O", 0.8724, 0.5403, 0.8839], ["O", 0.4818, 0.4356, 0.7486], ["Si", 0.8687, 0.4985, 0.9299], ["O", 0.7408, 0.7143, 0.5087], ["Si", 0.4208, 0.7164, 0.7039], ["Si", 0.1723, 0.0555, 0.5347], ["Hf", 0.3392, 0.11, 0.5984], ["Si", 0.2223, 0.2459, 0.7964], ["O", 0.642, 0.4111, 0.8635], ["Hf", 0.6003, 0.9553, 0.6036], ["O", 0.7839, 0.9929, 0.6814], ["O", 0.0868, 0.2739, 0.9439], ["O", 0.4721, 0.3882, 0.8251], ["Hf", 0.2664, 0.7915, 0.9466], ["O", 0.7319, 0.8136, 0.7224], ["Hf", 0.6221, 0.2585, 0.8379], ["O", 0.8472, 0.7271, 0.8105], ["O", 0.574, 0.995, 0.7297], ["O", 0.3865, 0.815, 0.4895], ["O", 0.8934, 0.238, 0.7862], ["O", 0.1524, 0.5449, 0.6643], ["O", 0.126, 0.1112, 0.9913], ["O", 0.0692, 0.7388, 0.5755], ["O", 0.622, 0.9718, 0.8855], ["O", 0.6275, 0.4556, 0.6957], ["O", 0.9255, 0.4577, 0.6676], ["O", 0.2615, 0.5902, 0.5903], ["O", 0.5641, 0.206, 0.9634], ["O", 0.7212, 0.4949, 0.6237], ["Si", 0.7511, 0.0027, 0.8185], ["Hf", 0.8902, 0.942, 0.9088], ["Si", 0.0997, 0.5921, 0.9433], ["O", 0.9469, 0.4433, 0.7916], ["O", 0.9502, 0.8857, 0.7223], ["Hf", 0.657, 0.4926, 0.7534], ["Hf", 0.4543, 0.4473, 0.6855], ["O", 0.8593, 0.7868, 0.9016], ["O", 0.2516, 0.9397, 0.7411], ["Si", 0.2592, 0.0728, 0.7324], ["O", 0.5125, 0.4438, 0.6264], ["Hf", 0.8627, 0.7381, 0.7532], ["O", 0.525, 0.7173, 0.7335], ["Hf", 0.1499, 0.6576, 0.6228], ["Si", 0.1667, 0.9091, 0.8662], ["O", 0.6002, 0.924, 0.543], ["O", 0.3041, 0.3353, 0.7754], ["O", 0.017, 0.5995, 0.5116], ["Si", 0.4, 0.3264, 0.5308], ["Hf", 0.2901, 0.8017, 0.7855], ["Hf", 0.8818, 0.2408, 0.9026], ["O", 0.3807, 0.1157, 0.724], ["O", 0.2655, 0.4301, 0.8835], ["O", 0.6997, 0.3476, 0.7821], ["O", 0.2705, 0.6164, 0.5114], ["O", 0.977, 0.5528, 0.9526], ["O", 0.8598, 0.9074, 0.4852], ["Hf", 0.1686, 0.3962, 0.6795], ["O", 0.5759, 0.6547, 0.9744], ["O", 0.6535, 0.6704, 0.8813], ["Hf", 0.6193, 0.1106, 0.9205], ["Si", 0.5518, 0.4885, 0.8429], ["O", 0.1963, 0.1548, 0.5037], ["Hf", 0.6483, 0.3515, 0.6454], ["O", 0.0815, 0.767, 0.6735], ["O", 0.291, 0.2066, 0.8348], ["Hf", 0.8807, 0.4911, 0.612], ["O", 0.3493, 0.3641, 0.9771], ["Si", 0.3319, 0.5673, 0.5507], ["Si", 0.7525, 0.8656, 0.6767], ["Hf", 0.5859, 0.5619, 0.5882], ["Hf", 0.7599, 0.9822, 0.5315], ["O", 0.6008, 0.556, 0.8052], ["Hf", 0.1058, 0.1235, 0.6396], ["O", 0.7875, 0.5848, 0.7446], ["O", 0.6884, 0.1207, 0.8174], ["O", 0.3492, 0.6528, 0.9258], ["O", 0.6794, 0.0783, 0.4858], ["O", 0.8899, 0.3476, 0.5904], ["O", 0.7255, 0.0526, 0.5883], ["O", 0.3667, 0.3244, 0.4814], ["Hf", 0.1313, 0.0858, 0.9287], ["Si", 0.9803, 0.8535, 0.6749], ["Hf", 0.2341, 0.346, 0.9311], ["O", 0.8678, 0.6421, 0.5685], ["O", 0.1353, 0.6113, 0.8976], ["Si", 0.768, 0.7308, 0.5559], ["O", 0.8428, 0.9973, 0.7829], ["O", 0.4778, 0.8167, 0.905], ["O", 0.9868, 0.6487, 0.7382], ["O", 0.3206, 0.3676, 0.6902], ["Hf", 0.2019, 0.8896, 0.6835], ["O", 0.7597, 0.0314, 0.9454], ["O", 0.1833, 0.4978, 0.9622], ["O", 0.7443, 0.3139, 0.5081], ["O", 0.9632, 0.1593, 0.7077], ["O", 0.2898, 0.9933, 0.5489], ["O", 0.3711, 0.2245, 0.5579], ["O", 0.0525, 0.9251, 0.8927], ["O", 0.4463, 0.8564, 0.5913], ["O", 0.7577, 0.543, 0.9495], ["O", 0.7732, 0.2477, 0.6496], ["O", 0.0771, 0.2871, 0.6498], ["O", 0.4358, 0.8532, 0.788], ["Hf", 0.5374, 0.1502, 0.7261], ["O", 0.6689, 0.2902, 0.5833], ["O", 0.2114, 0.0332, 0.8772], ["O", 0.1805, 0.0633, 0.6927], ["Hf", 0.2853, 0.591, 0.873], ["O", 0.1996, 0.1448, 0.7663], ["O", 0.2124, 0.9523, 0.9565], ["Hf", 0.8062, 0.6779, 0.8651], ["O", 0.3819, 0.8201, 0.9855], ["O", 0.2595, 0.1889, 0.6374], ["O", 0.671, 0.9001, 0.807], ["Hf", 0.364, 0.1175, 0.8756], ["O", 0.4542, 0.0455, 0.4989], ["O", 0.6672, 0.6993, 0.5847], ["O", 0.8748, 0.3678, 0.9374], ["O", 0.9434, 0.1497, 0.6246], ["O", 0.8245, 0.9942, 0.8596], ["Hf", 0.5779, 0.8608, 0.7604], ["O", 0.85, 0.1251, 0.5323], ["O", 0.8067, 0.8538, 0.5645], ["O", 0.1191, 0.7113, 0.9675], ["O", 0.1482, 0.097, 0.5811], ["O", 0.2425, 0.82, 0.8892], ["Hf", 0.8224, 0.1949, 0.5893], ["O", 0.4117, 0.5995, 0.6822]]}, "structure_after_r2scan": {"lattice_angstrom": [[12.272, 0.0, 0.0], [0.0, 12.272, 0.0], [0.0, 0.0, 33.169]], "sites_fractional": [["Ga", 0.991, 0.9602, 0.4708], ["Ga", 0.249, 0.2243, 0.4605], ["Ga", 0.0061, 0.5231, 0.4622], ["Ga", 0.2837, 0.7133, 0.47], ["Ga", 0.5336, 0.0391, 0.4556], ["Ga", 0.7719, 0.1806, 0.4785], ["Ga", 0.4569, 0.4176, 0.4491], ["Ga", 0.7764, 0.7823, 0.4609], ["Sb", 0.122, 0.3718, 0.4216], ["Sb", 0.3758, 0.1208, 0.4092], ["Sb", 0.131, 0.846, 0.4243], ["Sb", 0.3824, 0.6023, 0.4143], ["Sb", 0.638, 0.3392, 0.4188], ["Sb", 0.8956, 0.1126, 0.4194], ["Sb", 0.6225, 0.8733, 0.4159], ["Sb", 0.8694, 0.6286, 0.4159], ["Ga", 0.9986, 0.2514, 0.3714], ["Ga", 0.2401, 0.9847, 0.3724], ["Ga", 0.0028, 0.7492, 0.3707], ["Ga", 0.2425, 0.4935, 0.3699], ["Ga", 0.4995, 0.2521, 0.3671], ["Ga", 0.7527, 0.001, 0.3722], ["Ga", 0.5008, 0.7461, 0.3699], ["Ga", 0.7382, 0.4913, 0.3725], ["Sb", 0.125, 0.125, 0.3237], ["Sb", 0.375, 0.375, 0.3237], ["Sb", 0.125, 0.625, 0.3237], ["Sb", 0.375, 0.875, 0.3237], ["Sb", 0.625, 0.125, 0.3237], ["Sb", 0.875, 0.375, 0.3237], ["Sb", 0.625, 0.625, 0.3237], ["Sb", 0.875, 0.875, 0.3237], ["Ga", 0.0, 0.0, 0.2775], ["Ga", 0.25, 0.25, 0.2775], ["Ga", 0.0, 0.5, 0.2775], ["Ga", 0.25, 0.75, 0.2775], ["Ga", 0.5, 0.0, 0.2775], ["Ga", 0.75, 0.25, 0.2775], ["Ga", 0.5, 0.5, 0.2775], ["Ga", 0.75, 0.75, 0.2775], ["Sb", 0.125, 0.375, 0.2312], ["Sb", 0.375, 0.125, 0.2312], ["Sb", 0.125, 0.875, 0.2312], ["Sb", 0.375, 0.625, 0.2312], ["Sb", 0.625, 0.375, 0.2312], ["Sb", 0.875, 0.125, 0.2312], ["Sb", 0.625, 0.875, 0.2312], ["Sb", 0.875, 0.625, 0.2312], ["Ga", 0.0, 0.25, 0.185], ["Ga", 0.25, 0.0, 0.185], ["Ga", 0.0, 0.75, 0.185], ["Ga", 0.25, 0.5, 0.185], ["Ga", 0.5, 0.25, 0.185], ["Ga", 0.75, 0.0, 0.185], ["Ga", 0.5, 0.75, 0.185], ["Ga", 0.75, 0.5, 0.185], ["Sb", 0.125, 0.125, 0.1387], ["Sb", 0.375, 0.375, 0.1387], ["Sb", 0.125, 0.625, 0.1387], ["Sb", 0.375, 0.875, 0.1387], ["Sb", 0.625, 0.125, 0.1387], ["Sb", 0.875, 0.375, 0.1387], ["Sb", 0.625, 0.625, 0.1387], ["Sb", 0.875, 0.875, 0.1387], ["Ga", 0.9928, 0.0098, 0.0929], ["Ga", 0.253, 0.2458, 0.0933], ["Ga", 0.9883, 0.5103, 0.0905], ["Ga", 0.2473, 0.7495, 0.0941], ["Ga", 0.504, 0.002, 0.0902], ["Ga", 0.7452, 0.2585, 0.0879], ["Ga", 0.5026, 0.496, 0.0944], ["Ga", 0.7501, 0.7547, 0.0916], ["Sb", 0.1266, 0.3779, 0.0504], ["Sb", 0.3788, 0.1307, 0.0436], ["Sb", 0.1217, 0.8797, 0.0514], ["Sb", 0.3737, 0.6192, 0.0515], ["Sb", 0.615, 0.3941, 0.0387], ["Sb", 0.8846, 0.1407, 0.0407], ["Sb", 0.6388, 0.8854, 0.0421], ["Sb", 0.8679, 0.6418, 0.0394], ["Ga", 0.0481, 0.2422, 0.9972], ["Ga", 0.2311, 0.0137, 0.0065], ["Ga", 0.9954, 0.7884, 0.9972], ["Ga", 0.2691, 0.479, 0.0054], ["Ga", 0.4692, 0.2797, 0.9948], ["Ga", 0.802, 0.9838, 0.9957], ["Ga", 0.4926, 0.7539, 0.0102], ["Ga", 0.689, 0.57, 0.9954], ["Hf", 0.4113, 0.9238, 0.5285], ["O", 0.9146, 0.898, 0.9715], ["O", 0.6346, 0.4743, 0.539], ["O", 0.2872, 0.7537, 0.7235], ["O", 0.4926, 0.233, 0.7652], ["O", 0.1216, 0.2981, 0.812], ["Hf", 0.5156, 0.6712, 0.9138], ["O", 0.5301, 0.184, 0.8707], ["Hf", 0.905, 0.2951, 0.6919], ["O", 0.2801, 0.9676, 0.6375], ["O", 0.6316, 0.8723, 0.6448], ["O", 0.288, 0.6803, 0.8169], ["O", 0.4575, 0.0453, 0.9256], ["O", 0.7417, 0.2234, 0.8913], ["O", 0.2449, 0.7759, 0.6342], ["O", 0.9686, 0.1126, 0.9183], ["O", 0.7879, 0.1845, 0.7306], ["O", 0.5369, 0.2689, 0.6746], ["O", 0.8211, 0.3784, 0.7401], ["O", 0.4232, 0.9715, 0.8567], ["O", 0.0114, 0.5401, 0.5932], ["O", 0.9601, 0.3272, 0.8596], ["O", 0.45, 0.6242, 0.5581], ["Si", 0.9963, 0.339, 0.8124], ["Si", 0.6387, 0.3433, 0.5387], ["Si", 0.4931, 0.9408, 0.8963], ["O", 0.2635, 0.1983, 0.9146], ["Hf", 0.8746, 0.0386, 0.7208], ["O", 0.0512, 0.3728, 0.7191], ["Si", 0.4382, 0.3499, 0.7763], ["Si", 0.7912, 0.256, 0.7726], ["Hf", 0.9494, 0.5059, 0.7362], ["O", 0.4209, 0.8274, 0.6688], ["O", 0.8384, 0.7987, 0.6554], ["Si", 0.9905, 0.6273, 0.5555], ["O", 0.1628, 0.8881, 0.8163], ["O", 0.5198, 0.3068, 0.5226], ["Si", 0.3506, 0.8553, 0.6288], ["O", 0.4629, 0.0777, 0.6148], ["O", 0.3558, 0.4386, 0.5468], ["O", 0.0268, 0.943, 0.6495], ["O", 0.0683, 0.9826, 0.517], ["O", 0.4634, 0.5657, 0.8663], ["O", 0.8586, 0.558, 0.88], ["O", 0.4885, 0.4415, 0.7466], ["Si", 0.8607, 0.5222, 0.9268], ["O", 0.7206, 0.7291, 0.5075], ["Si", 0.4084, 0.731, 0.7033], ["Si", 0.1596, 0.0631, 0.5346], ["Hf", 0.3067, 0.1256, 0.6021], ["Si", 0.2304, 0.2475, 0.7928], ["O", 0.6337, 0.4269, 0.8684], ["Hf", 0.5767, 0.9707, 0.6018], ["O", 0.7771, 0.9947, 0.6783], ["O", 0.0709, 0.2863, 0.9406], ["O", 0.4846, 0.3822, 0.8216], ["Hf", 0.2743, 0.7994, 0.9438], ["O", 0.7178, 0.8245, 0.7211], ["Hf", 0.6422, 0.2763, 0.8461], ["O", 0.8259, 0.747, 0.8077], ["O", 0.5673, 0.0141, 0.7229], ["O", 0.3661, 0.8231, 0.4887], ["O", 0.9164, 0.2516, 0.7898], ["O", 0.1442, 0.5169, 0.6575], ["O", 0.1336, 0.1211, 0.9861], ["O", 0.0673, 0.7226, 0.572], ["O", 0.6214, 0.9613, 0.8949], ["O", 0.6319, 0.4575, 0.6937], ["O", 0.9051, 0.467, 0.6755], ["O", 0.2561, 0.5859, 0.588], ["O", 0.565, 0.2165, 0.9605], ["O", 0.7251, 0.492, 0.6153], ["Si", 0.7666, 0.023, 0.8122], ["Hf", 0.8857, 0.9559, 0.9067], ["Si", 0.097, 0.6033, 0.9394], ["O", 0.9795, 0.4578, 0.7934], ["O", 0.9424, 0.8753, 0.7163], ["Hf", 0.675, 0.4778, 0.7509], ["Hf", 0.4519, 0.4593, 0.6844], ["O", 0.8551, 0.8021, 0.897], ["O", 0.2205, 0.9426, 0.7372], ["Si", 0.229, 0.0728, 0.7258], ["O", 0.5126, 0.4598, 0.6259], ["Hf", 0.8526, 0.7446, 0.7509], ["O", 0.5096, 0.7458, 0.7335], ["Hf", 0.1405, 0.6447, 0.6204], ["Si", 0.163, 0.9121, 0.8636], ["O", 0.5802, 0.9272, 0.5423], ["O", 0.3063, 0.3456, 0.7746], ["O", 0.0165, 0.5777, 0.5115], ["Si", 0.3906, 0.3222, 0.5301], ["Hf", 0.2805, 0.8154, 0.7819], ["Hf", 0.9026, 0.2626, 0.907], ["O", 0.3483, 0.1083, 0.7109], ["O", 0.2635, 0.4372, 0.8809], ["O", 0.694, 0.3402, 0.7901], ["O", 0.2712, 0.6096, 0.5088], ["O", 0.9704, 0.5762, 0.9479], ["O", 0.8514, 0.9046, 0.4825], ["Hf", 0.1618, 0.3684, 0.6727], ["O", 0.5649, 0.6547, 0.9728], ["O", 0.637, 0.6996, 0.8788], ["Hf", 0.6244, 0.1145, 0.9213], ["Si", 0.55, 0.4939, 0.8394], ["O", 0.1806, 0.1595, 0.502], ["Hf", 0.6459, 0.3587, 0.6419], ["O", 0.0596, 0.753, 0.6666], ["O", 0.309, 0.1892, 0.8248], ["Hf", 0.8827, 0.455, 0.6149], ["O", 0.3419, 0.3679, 0.9733], ["Si", 0.3325, 0.5696, 0.5493], ["Si", 0.7335, 0.8701, 0.6742], ["Hf", 0.5835, 0.5642, 0.5838], ["Hf", 0.7417, 0.9772, 0.529], ["O", 0.6134, 0.5512, 0.8026], ["Hf", 0.0585, 0.1335, 0.6369], ["O", 0.7895, 0.5918, 0.7432], ["O", 0.7337, 0.1582, 0.807], ["O", 0.3437, 0.6522, 0.9221], ["O", 0.6663, 0.0699, 0.4809], ["O", 0.8856, 0.3423, 0.5745], ["O", 0.7009, 0.0619, 0.5825], ["O", 0.3545, 0.3285, 0.4809], ["Hf", 0.1331, 0.0866, 0.9247], ["Si", 0.9592, 0.8395, 0.6679], ["Hf", 0.2251, 0.3549, 0.9278], ["O", 0.8597, 0.6463, 0.5606], ["O", 0.1293, 0.6143, 0.893], ["Si", 0.7614, 0.7357, 0.554], ["O", 0.8577, 0.9996, 0.7782], ["O", 0.4573, 0.8231, 0.9147], ["O", 0.9863, 0.6602, 0.7421], ["O", 0.318, 0.3786, 0.6886], ["Hf", 0.1738, 0.8895, 0.6781], ["O", 0.7655, 0.0411, 0.9456], ["O", 0.1743, 0.5053, 0.9594], ["O", 0.7355, 0.2952, 0.5114], ["O", 0.971, 0.1433, 0.6941], ["O", 0.277, 0.0056, 0.5497], ["O", 0.3441, 0.2292, 0.5587], ["O", 0.0513, 0.938, 0.8907], ["O", 0.4271, 0.8655, 0.5901], ["O", 0.751, 0.571, 0.9463], ["O", 0.7933, 0.2883, 0.6477], ["O", 0.023, 0.2972, 0.6452], ["O", 0.4181, 0.8904, 0.7823], ["Hf", 0.4969, 0.1541, 0.7135], ["O", 0.6561, 0.2895, 0.5839], ["O", 0.2177, 0.0328, 0.8741], ["O", 0.1524, 0.0592, 0.6864], ["Hf", 0.2785, 0.5998, 0.8686], ["O", 0.189, 0.1607, 0.7587], ["O", 0.2175, 0.9579, 0.9532], ["Hf", 0.7901, 0.6962, 0.8624], ["O", 0.3709, 0.8194, 0.9898], ["O", 0.2191, 0.2203, 0.6391], ["O", 0.6624, 0.9466, 0.8021], ["Hf", 0.3686, 0.1173, 0.8726], ["O", 0.4392, 0.0512, 0.4968], ["O", 0.6642, 0.7006, 0.5839], ["O", 0.8654, 0.3929, 0.9372], ["O", 0.9199, 0.121, 0.6092], ["O", 0.8203, 0.0111, 0.8565], ["Hf", 0.5653, 0.8881, 0.7581], ["O", 0.8407, 0.1126, 0.5253], ["O", 0.7989, 0.8588, 0.5637], ["O", 0.1228, 0.7209, 0.9633], ["O", 0.1357, 0.1088, 0.5809], ["O", 0.2342, 0.8189, 0.8858], ["Hf", 0.8141, 0.1975, 0.5777], ["O", 0.4108, 0.6118, 0.6831]]}, "definitions": "The barrier for holes is the channel's valence edge less the insulator's, and that for electrons is the insulator's conduction edge less the channel's. By our own rule, the glass's valence edge passes over one filled level for every 20 anions, which in oxides usually puts it 0.2 to 0.7 eV under the highest, and with nitrogen can put it further. Its conduction edge passes over up to as many empty levels that are spread over fewer than ten atoms.", "run_times": ["r²SCAN and HSE06 on the channel's crystal in our DFT code (8 atoms): 64 s on 16 vCPUs (AMD EPYC).", "melt, quench and vibrations of the glass with PET-MAD, 6 runs (105 atoms): 1,187 to 1,259 s each on 4 vCPUs (Intel Xeon).", "r²SCAN relaxation of the glass in our DFT code, 6 runs (105 atoms): 178 to 429 s each on 16 vCPUs (AMD EPYC, Intel Xeon).", "levels of the glass in our DFT code, once with HSE06 and twice with dielectric-dependent PBE0, 6 runs (105 atoms): 356 to 573 s each on 16 vCPUs (AMD EPYC, Intel Xeon).", "melt and quench of the insulator on the channel with PET-MAD, 10 runs (259 atoms): 1,084 to 1,282 s each on 16 vCPUs (AMD EPYC).", "r²SCAN relaxation of the stack in our DFT code, 10 runs (259 atoms): 357 to 1,014 s each on 16 vCPUs (AMD EPYC, Intel Xeon)."]}